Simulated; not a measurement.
{"formula": "K2PdO2", "space_group": "Immm", "property": "spin–orbit splittings at the band edges", "method": {"name": "r²SCAN with spin–orbit coupling", "program": "dft", "known_error": "In our tests on 11 semiconductors with no atom heavier than tellurium, r²SCAN's split-off energies were typically 5% under the measured ones (in Carrier and Wei, arXiv:cond-mat/0403409), while its gaps are usually too narrow, and its spin splittings have had only one test against measurement (Sakano et al., arXiv:1205.3005)."}, "notes": ["The bands, and so the gap, were made self-consistent with spin–orbit coupling, with no atom moved.", "The crystal has an inversion, which with time reversal keeps every level twofold, so no band's spins are split.", "Coordinates of k are in the reciprocal axes of the conventional cell.", "The remaining notes are on the crystal's structure and ground state.", "In our tests on compounds of Rh, Ir, Pd, Pt or Au with oxygen or a halogen, the gap in r²SCAN was typically 30 to 50% narrower than HSE06's, which may itself be too wide."], "values": {"r²SCAN_gap_without_the_coupling_eV": 1.8, "r²SCAN_gap_with_the_coupling_eV": 1.8, "valence_top_at": "near k = (0.5, 0.01, 0.46)", "conduction_bottom_at": "near k = (0.34, 0.48, 0)", "valence_spin_splitting_meV": 0, "valence_spin_splitting_coefficient_α_eV_Å": 0, "conduction_spin_splitting_meV": 0, "conduction_spin_splitting_coefficient_α_eV_Å": 0}, "structure": {"cell": {"a": 3.133, "b": 6.045, "c": 8.5}, "sites": [["K", "4i", 0, 0, 0.3245], ["Pd", "2b", 0, 0.5, 0.5], ["O", "4g", 0, 0.2208, 0]], "relaxed_in": "r²SCAN", "starting_structure": "a calculated one from the Materials Project"}, "ground_state": {"method": "r²SCAN", "program": "dft", "energy_above_hull_meV_per_atom": 0, "magnetic_order": "none"}, "notes_on_the_results": {"notes": ["Without the coupling, neither edge is a threefold level that lies clear of the other bands, so no split-off energy is given."]}, "run_times": {"this_property": ["r²SCAN+SOC single point with band energies (5 atoms, 135 k-points, with a search for the band edges over many further k-points): 7 s on 16 vCPUs (AMD EPYC)."]}}